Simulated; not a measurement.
{"formula": "Fe2NiGaN", "space_group": "P4/mmm", "property": "magnetic moments under pressure", "method": {"name": "r²SCAN, from cells of slightly less and more volume with the shape and atoms relaxed, at 0 K", "program": "dft", "known_error": "In our tests of r²SCAN on three strongly magnetic metals, the net moment's fall with pressure was within 12% of the measured one in two of them, but three times too small in YFe₂, and in 29 crystals whose d ln m/d ln V was 1 or more, another meta-GGA found no magnetic order in half, and typically differed by a factor of two in the rest."}, "notes": ["The remaining notes are on the crystal's structure and ground state.", "r²SCAN can give a metal moments that are too large, or that the real one lacks, and can choose the wrong order."], "values": {"log_moment_slope_with_log_volume": 1.17, "hydrostatic_bulk_modulus_GPa": 178}, "structure": {"cell": {"a": 3.805, "c": 3.76}, "sites": [["Fe", "2e", 0, 0.5, 0.5], ["Ni", "1a", 0, 0, 0], ["Ga", "1c", 0.5, 0.5, 0], ["N", "1b", 0, 0, 0.5]], "relaxed_in": "r²SCAN", "starting_structure": "a calculated one from the Alexandria database"}, "ground_state": {"method": "r²SCAN", "program": "dft", "energy_above_hull_meV_per_atom": 152, "magnetic_order": "antiferromagnetic"}, "notes_on_the_results": {"notes": ["With 2% less and more volume (steps of 0.02 in ln V), and the shape and atoms relaxed, in the same magnetic order, the pressure changes by +3.72 and −3.38 GPa, which is a bulk modulus of 178 GPa. Each 1% of volume changes a by 0.35% and c by 0.30%.", "The integral of the spin density's size, which is 1.11 μB per atom, changes by −2.37% when squeezed and by +2.32% when stretched, so d ln m/d ln V is 1.17."]}, "run_times": {"this_property": ["r²SCAN relaxation in a fixed cell, 5 runs (5 atoms, 1,458 k-points, spin-polarised, 1 step): 16 to 20 s each on 16 vCPUs (Intel Xeon), summing to 89 s."]}}